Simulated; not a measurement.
{"formula": "Cu2Au2Sn", "space_group": "P4/mbm", "property": "Mössbauer parameters", "of": {"nucleus": "119Sn"}, "method": {"name": "r²SCAN", "program": "dft", "known_error": "In our tests its isomer shifts missed 27 measured ones by 0.12 mm/s on average, and its splittings were typically a quarter off, and too large for tin(II)."}, "notes": ["The parameters are for atoms at rest. Velocities are for the γ ray of 23.87 keV. The splitting has the sign of eQVzz, for the excited level's tabulated quadrupole moment Q of −132 mb (Stone, IAEA, INDC(NDS)-0833, 2021).", "The isomer shift is against CaSnO₃ or SnO₂, from the density at the nucleus by a straight line that is fitted to the measured shifts of 27 sites. How well it ranks similar crystals hasn't been tested.", "Spin–orbit coupling is left out, which can move the gradients at and beside Au and Sn. In our tests it moved some heavy elements' by next to nothing, and Bi's in Bi₂Se₃ by over half."], "values": {"sites": {"Sn": {"isomer_shift_mm_per_s": 2.28, "quadrupole_splitting_mm_per_s": -1.05, "Vzz_1e21_V_per_m2": 12.7, "asymmetry": 0, "Vzz_axis": "along c"}}}, "structure": {"cell": {"a": 6.963, "c": 3.384}, "sites": [["Cu", "4g", 0.1342, 0.6342, 0], ["Au", "4h", 0.342, 0.842, 0.5], ["Sn", "2a", 0, 0, 0]], "relaxed_in": "r²SCAN", "starting_structure": "a calculated one from the Alexandria database"}, "ground_state": {"method": "r²SCAN", "program": "dft", "energy_above_hull_meV_per_atom": 89, "magnetic_order": "none"}, "notes_on_the_results": {"notes": ["By Löwdin's projections, Sn's valence shell holds 1.66 s and 2.95 p electrons, of which the p orbital along the axis of Vzz holds 0.83 electrons, and the two across it 1.06 each on average. These counts move charge from anions to cations, so they compare only between sites with like neighbours, and to about 0.03 electron. In our tests such counts followed large changes of a gradient, but not always those of about 10%. In a few test crystals an s electron was worth about +3.6 mm/s of shift, and a p electron −0.4."]}, "run_times": {"this_property": ["r²SCAN single point with electric field gradients (10 atoms, 2,352 k-points): 24 s on 16 vCPUs (Intel Xeon).", "r²SCAN single point with electric field gradients (10 atoms, 1,176 k-points): 62 s on 4 vCPUs (Intel Xeon).", "r²SCAN single point (10 atoms, 500 k-points): 52 s on 4 vCPUs (Intel Xeon).", "Together these used 14 vCPU-minutes."]}}